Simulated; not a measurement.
{"formula": "Y2Pd3Ga4Al", "space_group": "P-4m2", "property": "electric field gradients and quadrupole couplings", "method": {"name": "r²SCAN", "program": "our DFT code", "known_error": "In our tests on 74 crystals, 83 quadrupole couplings of various elements lay typically 10% from the measured ones, and within 25% four times in five, though small ones can be far off."}, "notes": ["The gradients are for atoms at rest. Vzz is the tensor's principal value of largest size. A coupling is the size of eQVzz/h, for the isotope's tabulated quadrupole moment Q (Stone, IAEA, INDC(NDS)-0833, 2021). A site's number counts its element's sites in the structure's order."], "caution": "Some of these results are doubtful; see the notes after them.", "values": {"sites": {"Y": {"Vzz_1e21_V_per_m2": 4.81, "asymmetry": 0.03}, "Pd1": {"Vzz_1e21_V_per_m2": -2.16, "asymmetry": 0.0, "isotope": "105Pd", "quadrupole_coupling_size_MHz": 34.5, "highest_NQR_line_MHz": 10.3}, "Pd2": {"Vzz_1e21_V_per_m2": 1.26, "asymmetry": 0.56, "isotope": "105Pd", "quadrupole_coupling_size_MHz": 20.2, "highest_NQR_line_MHz": 5.73}, "Ga1": {"Vzz_1e21_V_per_m2": -2.87, "asymmetry": 0.0, "isotope": "69Ga", "quadrupole_coupling_size_MHz": 11.9, "highest_NQR_line_MHz": 5.94}, "Ga2": {"Vzz_1e21_V_per_m2": -2.59, "asymmetry": 0.0, "isotope": "69Ga", "quadrupole_coupling_size_MHz": 10.7, "highest_NQR_line_MHz": 5.36}, "Ga3": {"Vzz_1e21_V_per_m2": -1.17, "asymmetry": 0.23, "isotope": "69Ga", "quadrupole_coupling_size_MHz": 4.82, "highest_NQR_line_MHz": 2.43}, "Al": {"Vzz_1e21_V_per_m2": -0.75, "asymmetry": 0.0, "Vzz_axis": "along c", "isotope": "27Al", "quadrupole_coupling_size_MHz": 2.66, "highest_NQR_line_MHz": 0.797}}}, "structure": {"cell": {"a": 4.106, "c": 10.899}, "sites": [["Y", "2g", 0, 0.5, 0.2528], ["Pd", "1a", 0, 0, 0], ["Pd", "2g", 0, 0.5, 0.6339], ["Ga", "1c", 0.5, 0.5, 0.5], ["Ga", "1d", 0, 0, 0.5], ["Ga", "2g", 0, 0.5, 0.8583], ["Al", "1b", 0.5, 0.5, 0]], "relaxed_in": "r²SCAN", "starting_structure": "a calculated one from the Alexandria database"}, "ground_state": {"method": "r²SCAN", "program": "our DFT code", "energy_above_hull_meV_per_atom": 76, "magnetic_order": "none"}, "notes_on_the_results": {"notes": ["By Löwdin's projections, Al's p orbital along the axis of Vzz holds 0.78 electrons, and the two across it 0.73 each on average. These counts move charge from anions to cations, so they compare only between sites with like neighbours, and to about 0.03 electron. In our tests an imbalance of under 0.2 electron followed the gradient poorly.", "The gradient at Pd1 and Pd2 is what is left of large parts that cancel. In our repeats of gradients over 0.3 × 10²¹ V/m² that passed our other checks, our DFT code's and VASP's sizes differed by over a quarter at 3 of 36 sites of Pd and 12 of 55 of Pt.", "At Y, Pd1, Pd2, Ga1, Ga2 and Ga3, a coarser mesh of k-points may change the gradient by up to a quarter, or by 0.04 × 10²¹ V/m² where it is small."]}, "run_times": {"this_property": ["Our DFT code, r²SCAN single point with electric field gradients (10 atoms, 2,250 k-points): 23 s on 16 vCPUs (AMD EPYC).", "Our DFT code, r²SCAN single point with electric field gradients (10 atoms, 968 k-points): 38 s on 4 vCPUs (AMD EPYC).", "Our DFT code, r²SCAN single point (10 atoms, 486 k-points): 33 s on 4 vCPUs (AMD EPYC).", "Together these used 11 vCPU-minutes."]}}